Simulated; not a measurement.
{"formula": "Sc2TiAl9", "space_group": "P4/mmm", "property": "plasma frequency and Fermi velocity", "method": {"name": "r²SCAN", "program": "The DFT code and BoltzTraP2 26.3.1", "known_error": "In our tests on 28 metals, its plasma frequencies missed the measured ones by 13% in the median and were mostly too high, most of all in the magnets Fe and FeSn, at 1.7 and 2.6 times the measured."}, "notes": ["BoltzTraP2 interpolated the bands from 676 irreducible k-points. The sums over the Fermi surface are at 300 K, without spin–orbit coupling. The plasma frequency is Drude's, unscreened. All electrons are taken to have one mean free path λ, which isn't calculated. Correlations that make electrons heavier are left out."], "values": {"plasma_frequency_eV": 5.0, "rms_fermi_velocity_1e5_m_per_s": 7.06, "resistivity_times_mean_free_path_1e-16_ohm_m2": 16.2, "lowest_plasma_frequency_eV": 4.95, "highest_plasma_frequency_eV": 5.02, "resistivity_times_mean_free_path_along_best_axis_1e-16_ohm_m2": 15.5, "resistivity_times_mean_free_path_along_worst_axis_1e-16_ohm_m2": 17.5}, "structure": {"cell": {"a": 4.046, "c": 12.1}, "sites": [["Sc", "2g", 0, 0, 0.3303], ["Ti", "1a", 0, 0, 0], ["Al", "1c", 0.5, 0.5, 0], ["Al", "2e", 0, 0.5, 0.5], ["Al", "2h", 0.5, 0.5, 0.3305], ["Al", "4i", 0, 0.5, 0.1609]], "relaxed_in": "r²SCAN", "starting_structure": "a calculated one from the Alexandria database"}, "ground_state": {"method": "r²SCAN", "program": "dft", "energy_above_hull_meV_per_atom": 12, "magnetic_order": "none"}, "notes_on_the_results": {"notes": ["The plasma frequency is 5.02 eV in the ab plane and 4.95 along c, with a root mean square of 5.00. On their own k-mesh, these sums have 0.32 states per eV and atom at the Fermi level.", "The resistivity times λ is 15.5 × 10⁻¹⁶ Ω m² in the ab plane and 17.5 along c, with a harmonic mean of 16.2."]}, "run_times": {"this_property": ["r²SCAN single point with band energies (12 atoms, 256 k-points, bands at 50 k-points): 17 s on 4 vCPUs (AMD EPYC).", "r²SCAN single point with band energies, 6 runs (12 atoms, 256 k-points): from 7 s (bands at 115 k-points) to 13 s (bands at 320 k-points) on 16 vCPUs (AMD EPYC), summing to 62 s.", "BoltzTraP2, band interpolation and Boltzmann transport, 4 runs (12 atoms): from 6 s (7 bands, 115 irreducible k-points) to 10 s (7 bands, 270 irreducible k-points) on 4 vCPUs (AMD EPYC), summing to 32 s.", "Together these used 20 vCPU-minutes."]}}